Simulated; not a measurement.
{"formula": "ZrS2", "space_group": "P-3m1", "property": "pair of antisites", "of": {"defect": "S and Zr on each other's sites", "charge": 0}, "method": {"name": "r²SCAN+rVV10 supercell, relaxed in a fixed cell", "program": "dft", "known_error": "It wasn't checked against measurement; in seven tests a larger cell changed it by up to 0.34 eV, and may change it by more where the two atoms aren't neighbours or leave their sites."}, "notes": ["Only the neutral defect was calculated, though in a crystal with a gap a charged one may cost less.", "The remaining notes are on the crystal's structure and ground state.", "The gap in r²SCAN+rVV10 is typically 20 to 30% too narrow, by our tests."], "values": {"energy_to_exchange_two_nearby_atoms_eV": null}, "structure": {"cell": {"a": 3.674, "c": 5.86}, "sites": [["Zr", "1a", 0, 0, 0], ["S", "2d", "1/3", "2/3", 0.2462]], "relaxed_in": "r²SCAN+rVV10", "starting_structure": "a calculated one from the Materials Project"}, "ground_state": {"method": "r²SCAN+rVV10", "program": "dft", "energy_above_hull_meV_per_atom": 0, "magnetic_order": "none"}, "notes_on_the_results": {"notes": ["Its energy isn't settled. It moves atoms over 5.2 Å away by up to 0.5 Å, so the whole supercell is changing its structure. In a supercell of 72 atoms that repeats every 11.7 Å, the calculation gave 9.37 eV for the exchange of S–Zr (4.48 Å). The cell's net moment changed by 0.84 μB. A lone swap's energy in this crystal may be very different, so nothing here counts as a value. A learned potential (PET-OMat) gave DFT its first guess."]}, "run_times": {"this_property": ["The learned potential PET-OMat, relaxations of a supercell with an antisite pair, 2 runs (72 atoms): 36 s (1 defect position) and 1.9 min (2 defect positions) on 16 vCPUs.", "r²SCAN+rVV10 relaxation in a fixed cell, 7 runs (72 atoms, 2×2×2 k-mesh): from 6.3 min (5 steps) to 27 min (25 steps) on 16 vCPUs, summing to 2.1 h.", "r²SCAN+rVV10 single point, 8 runs (72 atoms, spin-polarised): from 2.0 min (2×2×2 k-mesh) to 6.4 min (12 k-points) on 16 vCPUs, summing to 30 min.", "r²SCAN+rVV10 single point, 2 runs (3 atoms): 2 s (288 k-points) and 2 s (192 k-points) on 4 vCPUs (AMD EPYC).", "Together these used 42 vCPU-hours.", "Its runs, timed or not, include those on the perfect crystal."]}}